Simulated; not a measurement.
{"formula": "YZr2Cu4Ge4", "space_group": "Immm", "property": "relaxed structure and formation energy", "method": {"name": "r²SCAN", "program": "dft", "known_error": "On alloys and other crystals with few anions or none in our tests, it missed measured formation enthalpies by 0.05 eV per atom and volumes by 1.5% on average. Its competing phases and elements may have used any of our builds. Put on one zero, their energies agreed within 0.13 meV per atom in nine of ten, but about one magnetic run in fifty ended in another state."}, "notes": ["A learned potential took the relaxation's first steps, and DFT finished it. No distortion of lower symmetry was looked for, except any that an order of spins or orbitals brings, so the crystal may be unstable against one.", "The hull is built from a list of measured and predicted phases of these elements, in the same method. Most of those were relaxed by a learned potential and then loosely by DFT, which in a few left the potential's cell as it was.", "In our tests the cohesive energies of 22 transition metals missed by 0.4 eV per atom on average, and a compound carries its elements' errors in proportion.", "The states at the Fermi level are averaged over about 0.1 eV.", "A label such as Ge1 counts that element's sites, in the structure's order.", "The formation energy is relative to hcp Y (ferromagnetic in r²SCAN, unlike the real metal; the moments lower that metal by about 40 meV per Y atom), ω-Zr (lower in r²SCAN than its usual form), fcc Cu and diamond Ge.", "Our list of phases has no other structure of this formula, so none was compared."], "structure": {"cell": {"a": 4.02, "b": 6.657, "c": 13.384}, "sites": [["Y", "2a", 0, 0, 0], ["Zr", "4j", 0.5, 0, 0.3752], ["Cu", "8l", 0, 0.3087, 0.3282], ["Ge", "4h", 0, 0.1897, 0.5], ["Ge", "4i", 0, 0, 0.2204]], "relaxed_in": "r²SCAN", "before_relaxation": {"source": "a calculated one, made by putting other elements into a structure from the Materials Project or the Crystallography Open Database and relaxing it with the learned potential PET-OMat", "space_group": "Immm", "cell": {"a": 4.027, "b": 6.708, "c": 13.508}, "sites": [["Y", "2a", 0, 0, 0], ["Zr", "4j", 0.5, 0, 0.3767], ["Cu", "8l", 0, 0.3081, 0.3287], ["Ge", "4h", 0, 0.1899, 0.5], ["Ge", "4i", 0, 0, 0.2209]]}}, "values": {"formation_energy_eV_per_atom": -0.57, "energy_above_hull_meV_per_atom": 31, "cohesive_energy_eV_per_atom": 4.81, "band_gap_eV": 0.0, "states_at_fermi_level_per_eV_per_atom": 0.38, "unenhanced_sommerfeld_coefficient_mJ_per_K2_per_mol_of_atoms": 0.9, "density_g_per_cm3": 7.57, "volume_Å3_per_atom": 16.28, "magnetic_order": "none", "dimensions_of_bonding": 3, "is_polar": false, "nearest_neighbours_Å": {"Cu–Ge": 2.43, "Y–Ge": 2.88, "Zr–Ge": 2.89}, "neighbours": {"Y": "6 Ge (4 at 2.88 and 2 at 2.95 Å), 8 Cu at 3.31 Å and 4 Zr at 3.72 Å", "Zr": "6 Ge (2 at 2.89 and 4 at 2.90 Å), 6 Cu (4 at 2.94 and 2 at 3.01 Å), 1 Zr at 3.34 Å and 2 Y at 3.72 Å [2 more Ge at 3.57 Å]", "Cu": "4 Ge (1 at 2.43, 2 at 2.47 and 1 at 2.51 Å), 1 Cu at 2.55 Å, 3 Zr (2 at 2.94 and 1 at 3.01 Å) and 2 Y at 3.31 Å [2 more Cu at 3.01 Å]", "Ge1": "2 Cu at 2.43 Å, 1 Ge at 2.53 Å, 2 Y at 2.88 Å and 4 Zr at 2.90 Å", "Ge2": "6 Cu (4 at 2.47 and 2 at 2.51 Å), 2 Zr at 2.89 Å and 1 Y at 2.95 Å"}, "lowest_mixture_of_other_formulas": [{"formula": "ZrCuGe", "space_group": "I4/mmm", "share_of_atoms": 0.545, "formation_energy_eV_per_atom": -0.643, "structure_is_by_analogy": true}, {"formula": "YCu2Ge2", "space_group": "I4/mmm", "share_of_atoms": 0.455, "formation_energy_eV_per_atom": -0.552, "structure_is_from": "the Materials Project"}], "energy_above_that_mixture_meV_per_atom": 31}, "notes_on_the_results": {"notes": ["No lower state came from starting with parallel or opposed spins."]}, "run_times": {"relaxation_and_ground_state": ["The learned potential PET-MAD, first guess at the structure, which DFT may not use (11 atoms): 11 s on 4 vCPUs (Intel Xeon).", "r²SCAN single point, 8 runs (11 atoms): from 14 s (48 k-points, spin-polarised) to 34 s (192 k-points, spin-polarised, light settings) on 4 vCPUs (AMD EPYC), summing to 2.9 min.", "r²SCAN single point, 4 runs (22 atoms, spin-polarised, light settings): from 20 s (96 k-points) to 28 s (144 k-points) on 16 vCPUs (AMD EPYC), summing to 96 s.", "r²SCAN relaxation (11 atoms, 243 k-points, 5 steps): 14 s on 16 vCPUs (AMD EPYC).", "r²SCAN single point with band energies (11 atoms, 240 k-points, bands at 210 k-points): 15 s on 16 vCPUs (AMD EPYC).", "Together these used 46 vCPU-minutes."]}}